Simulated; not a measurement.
{"formula": "Y4N3S", "space_group": "P6_3/mmc", "property": "band gap", "method": {"name": "HSE06, without phonons or spin–orbit coupling", "program": "dft", "known_error": "In our tests HSE06 closed several narrow gaps, of up to 0.3 eV, and an optical one of 0.75 eV. A zero can also be false where the real crystal has a lower symmetry."}, "notes": ["The calculation keeps the crystal's symmetry, so it could miss a gap that needs orbitals or charges to order, or atoms to pair."], "caution": "The crystal's structure or ground state is in some doubt; see the notes after the results.", "structure": {"cell": {"a": 3.538, "c": 23.94}, "sites": [["Y", "4e", 0, 0, 0.1701], ["Y", "4f", "1/3", "2/3", 0.0564], ["N", "2a", 0, 0, 0], ["N", "4f", "1/3", "2/3", 0.6203], ["S", "2c", "1/3", "2/3", 0.25]], "relaxed_in": "r²SCAN", "starting_structure": "a calculated one from the Open Quantum Materials Database"}, "values": {"band_gap_eV": 0.0}, "ground_state": {"method": "r²SCAN", "program": "dft", "energy_above_hull_meV_per_atom": 7, "band_gap_eV": 0.0, "magnetic_order": "none"}, "notes_on_the_results": {"notes": ["The remaining notes are on the crystal's structure and ground state.", "Another structure of this formula, one from Alexandria in space group R-3m, lies 6 meV per atom below the crystal."]}, "run_times": {"this_property": ["HSE06 single point with band energies (16 atoms, 128 k-points, bands at 4 k-points): 71 s on 16 vCPUs (AMD EPYC)."]}}